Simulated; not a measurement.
{"formula": "NaHSeO4", "space_group": "P2_1/c", "property": "surface energy and band edges", "of": {"face": "(1 0 -2)", "termination": "half a plane of O, with H at 0.48 Å beneath it as cut"}, "method": {"name": "r²SCAN on a slab, with HSE06 for the band edges that are marked so", "program": "dft", "known_error": "In our tests on ten faces, ionisation energies were on average 0.4 eV off in HSE06 and 0.8 in r²SCAN, and up to 1.1 and 1.7 too low (MgO), and seven faces' affinities 0.3 and 0.4 eV off on average, and up to 0.9 and 1.2; the surface energy is untested."}, "notes": ["The band edges are the crystal's own, and leave out the face's states in the gap.", "The cut leaves half of one plane on each side, and a face that ends in a whole plane can have very different values.", "The cut breaks 9.0 Na–O (2.36 to 2.47 Å) bonds per nm², for the two new faces together.", "The slab is bare and stoichiometric. A learned potential (PET-OMat) chose its cut and starting positions, from which r²SCAN relaxed it, with its middle held. A reconstruction may have been missed.", "The remaining notes are on the crystal's structure and ground state.", "The gap in r²SCAN is typically 20 to 30% too narrow, by our tests."], "values": {"surface_energy_J_per_m2": 0.17, "ionisation_energy_eV": 8.42, "electron_affinity_eV": 3.89, "ionisation_energy_hse06_eV": 9.33, "electron_affinity_hse06_eV": 3.48, "gap_at_face_eV": 4.41, "filled_surface_states_above_valence_top_eV": 0.12, "tensile_surface_stress_averaged_over_directions_N_per_m": 0.3, "outer_atoms_move_out_from_slab_middle_A": {"O": 0.02}}, "structure": {"cell": {"a": 5.283, "b": 7.899, "c": 9.34, "beta": 111.83}, "sites": [["Na", "4e", -0.0028, 0.0019, 0.2954], ["H", "4e", 0.3731, 0.0366, 0.1317], ["Se", "4e", 0.4151, 0.7252, 0.5619], ["O", "4e", 0.2294, 0.6086, 0.0484], ["O", "4e", 0.2683, 0.2456, 0.8232], ["O", "4e", 0.2714, 0.5677, 0.6393], ["O", "4e", 0.3808, 0.6552, 0.3907]], "relaxed_in": "r²SCAN", "starting_structure": "a measured one from the Crystallography Open Database", "slab": {"atoms": 140, "thickness_A": 20.4, "surface_cell": {"a": 7.9, "b": 11.2, "gamma": 90.0}}}, "ground_state": {"method": "r²SCAN", "program": "dft", "energy_above_hull_meV_per_atom": 0, "magnetic_order": "none"}, "run_times": {"this_property": ["The learned potential PET-OMat, first guess at the structure, which DFT may not use (28 atoms): 10 s on 4 vCPUs (AMD EPYC).", "The learned potential PET-OMat, screening and relaxations of candidate slabs, 4 runs: from 2.3 min (at most 128 atoms, 1 face) to 15 min (at most 128 atoms, 13 faces) on 16 vCPUs, summing to 25 min.", "r²SCAN relaxation in a fixed cell, 6 runs (cell with vacuum): from 39 s (84 atoms, 6 k-points, 6 steps) to 2.6 min (140 atoms, 6 k-points, 7 steps) on 16 vCPUs (Intel Xeon), summing to 8.3 min.", "r²SCAN single point, 9 runs (cell with vacuum): from 9 s (56 atoms, 6 k-points) to 45 s (84 atoms, 6 k-points) on 16 vCPUs (Intel Xeon), summing to 4.2 min.", "r²SCAN single point, 3 runs (28 atoms): from 25 s (36 k-points) to 38 s (40 k-points) on 4 vCPUs (Intel Xeon), summing to 90 s.", "r²SCAN single point with band energies, 3 runs (cell with vacuum): from 84 s (84 atoms, 8 k-points, bands at 22 k-points) to 4.0 min (140 atoms, 6 k-points, bands at 14 k-points) on 16 vCPUs (Intel Xeon), summing to 7.2 min.", "r²SCAN single point with band energies, 2 runs (28 atoms, bands at 1 k-point): 18 s (16 k-points) and 20 s (24 k-points) on 4 vCPUs (Intel Xeon).", "HSE06 single point with band energies (28 atoms, 16 k-points, bands at 1 k-point): 15 s on 16 vCPUs (Intel Xeon).", "HSE06 single point, 3 runs (cell with vacuum): from 1.7 min to 3.2 min (both of those: 56 atoms, 6 k-points) on 16 vCPUs (Intel Xeon), summing to 7.7 min.", "Together these used 14 vCPU-hours.", "These runs were for 3 cuts of its faces together."]}}